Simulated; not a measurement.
{"material": "amorphous SiO₂/largely crystalline HfO₂ with an oxide layer of 75% Ho and 25% U", "family": "dipole layers between amorphous silica and largely crystalline hafnia", "design": {"dopant": "U", "codopant": "Ho", "share": 75}, "added_cations_1e14_per_cm2": {"Ho": 5.44, "U": 1.81}, "method": "Learned potentials made this structure. NEP89 quenched the two films, and PET-MAD relaxed them, and then, with every mass set to 25 u, melted the middle of the stack at 5000 K, held it at 3200 K for 4.5 ps, cooled it to 1400 K in 9 ps and then to 100 K, and relaxed it. r²SCAN in our DFT code at 500 eV (PAW, Γ point, dipole correction) then relaxed it for up to 12 steps, towards 0.12 eV/Å. Atoms tagged 0 stayed where the potentials put them, and those tagged 2 moved as one body. The undoped stacks' and crystalline oxides' values were calculated beforehand in our DFT code, with the same PAW files. A threshold shift is the vacuum step of a blank, which is the same stack with a layer of HfO₂, less this stack's. The learned potential is poor for open 4f shells, so it melted Y in place of Ho, and only the DFT relaxation tells the two apart. There Ho is trivalent, with its 4f electrons held in the core, so their levels are left out of the gap.", "check_against_measurements": "This method missed its check: for six elements, differences between mean shifts were 0.32 V off, where 0.25 was allowed and predicting no change gives 0.44. That supports a large change's direction, and not its size. The other quantities are unchecked. No measured shift was compared for Ho. No measured shift was compared for U.", "limits": "There is no silicon channel, gate metal or fixed charge, and the layer was put at the interface by hand. The potentials have no explicit long-range electrostatics. PET-MAD's energies favour large dipoles more than r²SCAN's do, so it probably exaggerates differences between layers. The slab's free faces can set its gap. The melt's height is fixed by an assumed volume for each oxide, which the added thickness mostly repeats.", "note": "This is one small glass. Its step scatters from glass to glass by 0.6 to 1.2 V, depending on the layer, so only the mean of many is a prediction. A state's shares are as our DFT code divides it among the atoms, and another division would give other shares.", "caution": "Some of these results are doubtful; see the notes after them.", "zero_of_the_shifts": "The blank only adds HfO₂ to HfO₂, which should shift nothing, yet its vacuum step lies 0.26 ± 0.05 V from that of the stack with no layer, for an unknown cause. So the zero of these shifts is unsure by about that much, and those from the blank were mostly more negative than the measured ones. This layer's mean shift is negative from the blank and positive from the stack with no layer, so the calculation doesn't show which way it moves a threshold.", "threshold_shift_of_all_cells_V": {"mean": -0.225, "standard_error": 0.073, "cells": 126, "mean_from_the_stack_with_no_layer": 0.042}, "r2SCAN": {"vacuum_step_hafnia_less_silica_eV": -0.681, "slab_gap_eV": 1.4, "highest_filled_state_shares": {"O": 0.94, "Si": 0.03, "Hf": 0.0, "Ho": 0.02, "U": 0.0}, "lowest_empty_state_shares": {"O": 0.14, "Si": 0.0, "Hf": 0.01, "Ho": 0.0, "U": 0.85}, "threshold_shift_V": -0.115, "largest_force_left_eV_per_angstrom": 0.1, "dopants": {"Ho": {"effective_coordination_number": 5.16, "oxygen_bond_angstrom": 2.221, "share_of_its_oxygens_on_Si": 0.57, "share_of_its_oxygens_on_Hf": 0.68}, "U": {"effective_coordination_number": 4.94, "oxygen_bond_angstrom": 2.039, "share_of_its_oxygens_on_Si": 0.36, "share_of_its_oxygens_on_Hf": 0.64}}, "Si_O_Si_bridges": 37, "oxygens_on_one_Si": 22, "O_O_bonds": 0}, "structure_from_the_learned_potentials": {"cell_angstrom": [10.5, 10.5, 30.0], "elements": "O Si O O Si O O O Si O O O Si Si O O Si O O Si Si Si O O O O O O O Si Si O O Si O Si Si O Si O O O O O O O Si O O Si O Si O Si O Si O O O Si O O O Si O O Si Si O O O O O O Hf O O Hf O Hf O Hf O O Hf O O O O O O Hf O O Hf Hf O O Hf O Hf O O O O O O Hf Hf Hf O Hf O Hf Hf O Hf O O O O Hf O O O Hf Hf O O Hf O O O Hf O O Hf O O O Hf O O O Ho Ho O O O O O Ho O O O O Ho Ho O O U Ho U O O O O", "tags": "11101001111001111000000001101101110011010000100011111010011010010000101122212222121121212211212111112211211111222112112211221221122212111222122111111111111111111111111", "positions_angstrom": [[3.412, 6.566, 16.786], [10.472, 9.664, 11.842], [6.067, 6.23, 9.302], [5.727, 4.44, 7.566], [7.386, 6.008, 15.809], [9.86, 3.636, 6.166], [4.069, 10.345, 7.905], [0.757, 5.54, 11.433], [2.066, 1.375, 11.235], [6.834, 3.755, 9.847], [8.739, 5.604, 15.07], [3.89, 1.062, 5.562], [5.192, 7.603, 6.35], [7.183, 2.162, 9.983], [4.189, 4.697, 13.181], [3.419, 5.66, 9.546], [5.117, 5.981, 13.613], [2.062, 2.992, 5.915], [9.553, 6.292, 6.324], [6.739, 4.906, 8.723], [4.602, 10.347, 6.359], [10.162, 10.208, 6.792], [0.714, 2.523, 8.102], [4.682, 3.587, 5.478], [3.867, 2.398, 7.821], [0.17, 8.074, 12.005], [1.592, 10.331, 11.632], [0.279, 1.008, 5.995], [8.761, 2.058, 9.294], [8.522, 8.7, 9.647], [3.622, 2.554, 6.201], [4.325, 7.309, 14.218], [7.48, 8.067, 10.746], [1.042, 6.775, 12.418], [6.201, 0.14, 6.527], [4.479, 6.776, 9.194], [0.221, 1.936, 15.792], [0.702, 1.914, 10.477], [4.22, 1.172, 8.847], [3.235, 1.158, 10.123], [7.399, 4.626, 5.59], [4.439, 8.884, 5.652], [8.222, 4.952, 8.037], [5.248, 6.187, 5.556], [5.809, 1.414, 9.313], [1.017, 6.368, 8.032], [5.783, 4.693, 5.973], [9.318, 7.638, 8.66], [3.342, 1.994, 17.316], [3.137, 3.469, 13.565], [1.843, 8.79, 14.017], [5.995, 7.859, 11.371], [9.841, 0.061, 12.949], [8.778, 4.847, 6.49], [7.367, 1.717, 11.484], [7.301, 9.563, 7.03], [8.658, 9.953, 6.251], [2.597, 2.513, 12.285], [5.943, 6.495, 12.293], [10.303, 7.266, 7.416], [7.215, 0.717, 17.147], [10.142, 0.188, 8.346], [4.367, 7.405, 7.721], [6.66, 0.72, 15.61], [7.586, 9.566, 8.632], [0.325, 8.695, 6.762], [10.347, 1.604, 9.113], [0.586, 2.57, 6.487], [7.792, 10.266, 14.873], [6.732, 8.081, 6.627], [9.534, 9.659, 10.494], [4.702, 7.939, 10.324], [8.757, 9.404, 22.508], [5.258, 6.681, 22.707], [1.759, 8.156, 24.093], [9.789, 2.701, 14.651], [3.5, 1.76, 24.516], [0.005, 0.319, 22.986], [5.251, 4.152, 22.51], [0.005, 5.568, 22.993], [1.279, 2.417, 19.44], [5.26, 8.155, 24.097], [1.868, 7.75, 18.732], [2.619, 7.242, 12.101], [7.006, 0.317, 22.994], [1.426, 1.098, 15.16], [7.004, 1.757, 24.522], [6.855, 5.29, 20.725], [0.008, 9.451, 24.46], [1.756, 6.681, 22.705], [6.998, 0.033, 20.819], [10.357, 1.085, 19.014], [1.754, 1.432, 22.701], [6.907, 7.978, 20.468], [8.752, 2.904, 24.098], [1.754, 9.096, 20.362], [8.807, 10.0, 18.807], [3.498, 5.376, 20.837], [7.108, 1.167, 19.083], [0.037, 7.978, 20.488], [1.752, 2.903, 24.094], [7.011, 9.451, 24.47], [1.787, 10.465, 18.888], [0.091, 8.298, 16.63], [3.507, 7.011, 24.516], [3.571, 8.027, 20.537], [3.469, 0.019, 20.914], [5.164, 4.044, 20.444], [1.687, 7.674, 15.788], [0.044, 4.761, 15.015], [0.004, 1.756, 24.518], [3.506, 5.568, 22.991], [8.757, 6.682, 22.706], [3.334, 1.271, 19.211], [1.793, 4.055, 20.425], [8.755, 1.434, 22.704], [3.502, 6.639, 18.983], [8.78, 2.149, 19.395], [3.51, 9.453, 24.468], [0.009, 7.009, 24.521], [5.062, 0.126, 18.924], [8.808, 8.93, 20.471], [5.263, 9.402, 22.511], [5.256, 1.43, 22.708], [3.549, 2.8, 20.514], [8.759, 8.155, 24.094], [7.005, 5.567, 22.995], [0.222, 5.248, 20.643], [5.21, 7.871, 18.524], [3.505, 0.318, 22.991], [6.995, 4.199, 24.471], [1.762, 9.402, 22.507], [2.207, 4.995, 18.663], [5.252, 2.905, 24.096], [5.904, 2.671, 19.305], [10.448, 0.024, 20.824], [5.198, 9.248, 20.365], [8.746, 4.154, 22.513], [7.01, 7.007, 24.522], [1.752, 4.152, 22.511], [3.316, 0.771, 15.648], [10.498, 4.199, 24.467], [3.501, 4.202, 24.468], [5.125, 5.285, 18.787], [1.47, 4.992, 9.512], [8.82, 9.438, 16.618], [10.037, 0.963, 16.914], [7.373, 5.256, 17.286], [5.249, 10.408, 15.751], [3.755, 2.672, 14.82], [6.688, 2.058, 14.776], [0.227, 6.418, 18.722], [0.888, 5.792, 16.491], [1.88, 4.196, 14.277], [0.708, 3.318, 16.545], [0.774, 6.488, 14.008], [8.279, 1.475, 13.389], [2.737, 4.172, 16.618], [3.696, 0.182, 13.598], [6.097, 5.603, 14.874], [6.903, 6.414, 18.947], [4.926, 8.226, 16.284], [3.405, 8.954, 12.866], [8.682, 7.286, 18.806], [2.99, 9.265, 16.23], [7.176, 7.582, 16.304], [5.472, 9.066, 12.338]]}, "structure_after_r2SCAN": {"cell_angstrom": [10.5, 10.5, 30.0], "elements": "O Si O O Si O O O Si O O O Si Si O O Si O O Si Si Si O O O O O O O Si Si O O Si O Si Si O Si O O O O O O O Si O O Si O Si O Si O Si O O O Si O O O Si O O Si Si O O O O O O Hf O O Hf O Hf O Hf O O Hf O O O O O O Hf O O Hf Hf O O Hf O Hf O O O O O O Hf Hf Hf O Hf O Hf Hf O Hf O O O O Hf O O O Hf Hf O O Hf O O O Hf O O Hf O O O Hf O O O Ho Ho O O O O O Ho O O O O Ho Ho O O U Ho U O O O O", "tags": "11101001111001111000000001101101110011010000100011111010011010010000101122212222121121212211212111112211211111222112112211221221122212111222122111111111111111111111111", "positions_angstrom": [[3.376, 6.124, 16.597], [10.471, 9.488, 11.823], [6.068, 6.239, 9.294], [5.727, 4.44, 7.566], [7.357, 5.637, 15.616], [9.86, 3.636, 6.166], [4.069, 10.345, 7.905], [0.671, 5.359, 11.252], [2.033, 1.191, 11.188], [6.831, 3.757, 9.848], [8.718, 5.307, 14.862], [3.89, 1.062, 5.562], [5.192, 7.603, 6.35], [7.188, 2.161, 9.953], [4.191, 4.401, 13.023], [3.429, 5.637, 9.495], [5.091, 5.699, 13.442], [2.062, 2.992, 5.915], [9.553, 6.292, 6.324], [6.739, 4.906, 8.723], [4.602, 10.347, 6.359], [10.162, 10.208, 6.792], [0.714, 2.523, 8.102], [4.682, 3.587, 5.478], [3.867, 2.398, 7.821], [0.152, 7.891, 11.94], [1.561, 10.14, 11.53], [0.279, 1.008, 5.995], [8.764, 2.081, 9.257], [8.503, 8.667, 9.637], [3.622, 2.554, 6.201], [4.274, 6.991, 14.068], [7.488, 7.978, 10.722], [0.991, 6.547, 12.283], [6.201, 0.14, 6.527], [4.479, 6.776, 9.194], [0.152, 1.58, 15.599], [0.682, 1.8, 10.483], [4.22, 1.172, 8.847], [3.202, 1.054, 10.077], [7.399, 4.626, 5.59], [4.439, 8.884, 5.652], [8.222, 4.952, 8.037], [5.248, 6.187, 5.556], [5.796, 1.43, 9.302], [1.017, 6.368, 8.032], [5.783, 4.693, 5.973], [9.318, 7.638, 8.66], [3.255, 1.542, 17.14], [3.162, 3.196, 13.488], [1.92, 8.5, 13.912], [6.03, 7.705, 11.36], [9.873, -0.172, 12.992], [8.778, 4.847, 6.49], [7.384, 1.653, 11.43], [7.301, 9.563, 7.03], [8.658, 9.953, 6.251], [2.568, 2.291, 12.243], [5.919, 6.263, 12.145], [10.303, 7.266, 7.416], [7.124, 0.183, 16.935], [10.142, 0.188, 8.346], [4.367, 7.405, 7.721], [6.571, 0.289, 15.401], [7.586, 9.566, 8.632], [0.325, 8.695, 6.762], [10.347, 1.604, 9.113], [0.586, 2.57, 6.487], [7.69, 9.872, 14.617], [6.732, 8.081, 6.627], [9.513, 9.597, 10.501], [4.683, 7.908, 10.362], [8.692, 8.8, 22.279], [5.192, 6.078, 22.478], [1.693, 7.552, 23.864], [9.741, 2.394, 14.469], [3.434, 1.156, 24.288], [-0.061, -0.285, 22.758], [5.185, 3.548, 22.282], [-0.061, 4.964, 22.765], [1.211, 1.844, 19.233], [5.194, 7.551, 23.869], [1.761, 7.199, 18.484], [2.576, 6.963, 11.938], [6.94, -0.286, 22.765], [1.391, 0.796, 14.958], [6.938, 1.153, 24.293], [6.793, 4.764, 20.479], [-0.058, 8.847, 24.231], [1.69, 6.077, 22.476], [6.935, -0.555, 20.578], [10.29, 0.524, 18.766], [1.689, 0.828, 22.472], [6.835, 7.41, 20.24], [8.686, 2.3, 23.869], [1.664, 8.533, 20.138], [8.754, 9.445, 18.548], [3.439, 4.813, 20.608], [7.061, 0.625, 18.875], [-0.028, 7.385, 20.282], [1.686, 2.299, 23.866], [6.945, 8.847, 24.242], [1.698, 9.898, 18.66], [0.027, 7.994, 16.349], [3.442, 6.408, 24.288], [3.487, 7.474, 20.302], [3.388, -0.549, 20.678], [5.107, 3.501, 20.223], [1.64, 7.298, 15.678], [0.014, 4.43, 14.858], [-0.062, 1.153, 24.289], [3.44, 4.964, 22.763], [8.691, 6.078, 22.477], [3.226, 0.712, 18.989], [1.751, 3.477, 20.211], [8.689, 0.83, 22.476], [3.42, 6.118, 18.762], [8.738, 1.593, 19.181], [3.444, 8.85, 24.24], [-0.057, 6.405, 24.292], [4.984, -0.395, 18.702], [8.764, 8.376, 20.236], [5.197, 8.798, 22.283], [5.19, 0.826, 22.479], [3.509, 2.24, 20.258], [8.693, 7.551, 23.866], [6.939, 4.963, 22.766], [0.175, 4.655, 20.44], [5.154, 7.363, 18.331], [3.439, -0.286, 22.762], [6.93, 3.596, 24.243], [1.696, 8.799, 22.279], [2.135, 4.47, 18.464], [5.186, 2.302, 23.868], [5.939, 2.171, 19.122], [10.368, -0.572, 20.581], [5.115, 8.717, 20.137], [8.68, 3.55, 22.285], [6.944, 6.404, 24.294], [1.686, 3.548, 22.282], [3.248, 0.384, 15.464], [10.432, 3.596, 24.239], [3.435, 3.599, 24.24], [5.078, 4.772, 18.561], [1.513, 4.911, 9.386], [8.726, 9.031, 16.339], [9.949, 0.551, 16.658], [7.322, 4.792, 17.04], [5.158, 9.986, 15.49], [3.76, 2.351, 14.721], [6.633, 1.692, 14.684], [0.156, 5.82, 18.591], [0.793, 5.426, 16.367], [1.922, 3.93, 14.229], [0.635, 2.942, 16.383], [0.759, 6.184, 13.861], [8.224, 1.18, 13.294], [2.681, 3.718, 16.439], [3.62, -0.078, 13.368], [6.077, 5.281, 14.672], [6.825, 5.914, 18.724], [4.851, 7.833, 16.128], [3.402, 8.673, 12.686], [8.63, 6.71, 18.642], [2.952, 8.892, 16.143], [7.127, 7.175, 16.198], [5.521, 8.834, 12.42]]}, "notes_on_the_results": {"known_limit": "Where our DFT code holds a lanthanide's 4f shell in the core, it uses pslibrary's PAW files with an added f projector. That projector was set by agreement with VASP, so a repeat in VASP isn't wholly independent. "}, "run_times": ["melt and quench of 2 cells with the learned potential PET-MAD, 64 runs (167 atoms): 2,405 to 5,706 s each on 4 vCPUs (AMD EPYC, Intel Xeon).", "r²SCAN relaxation in our DFT code, 128 runs (167 atoms): 357 to 2,439 s each on 16 vCPUs (AMD EPYC, Intel Xeon).", "HSE06 single point in our DFT code, 4 runs (167 atoms): 671 to 1,507 s each on 16 vCPUs (AMD EPYC, Intel Xeon)."]}